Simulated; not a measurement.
{"fragment": "SiCl2", "formula": "SiCl2", "face": "IrSi(011)", "about": "Part of a network of reactions for the thermal atomic layer deposition of IrSi on itself. The slab was cut from the crystal at rev-vdW-DF2's lattice (a = 5.556, b = 3.295, c = 6.265 Å), and is 7.4 Å thick, with its lowest 50% of atoms held and Si outermost. In rev-vdW-DF2 it had the lowest surface energy, by only 1 to 3%, of 38 endings of 9 low-index faces that aren't polar, each in its smallest cell, at chemical potentials midway between those of the film's equilibria with its two neighbouring solids. In rev-vdW-DF2's tests of this slab with Cl, CO and an adatom, a finer k-mesh than the energies' moved an energy of adsorption by up to 0.03 eV (1.6%), and more held layers by 0.07 eV (4.1%), where the percentages are of those energies' mean size.", "method": "Plane-wave PAW DFT. rev-vdW-DF2 made the structures and vibrations, from starts that learned potentials proposed, and r²SCAN+rVV10, optB88-vdW and RPBE are single points on those structures. optB88-vdW is close kin to rev-vdW-DF2, so their agreement shows little, and RPBE has no dispersion, so it binds large fragments too weakly. A star marks what is adsorbed. Each fragment is alone in its cell on a clean face, where a film that grows is crowded and rough. Energies are electronic, with no zero-point energy unless they say so. The slab is Ir48Si48, with its lowest 48 atoms held, in a cell of 1.57 nm² by 22.5 Å, with a dipole correction. Its k-mesh is 2×2 shifted for structures and 2×2 shifted for energies, which are extrapolated from a Gaussian smearing of 0.2 eV. Each energy had a search for lower electronic states. rev-vdW-DF2's also tested for a magnet, and the other methods have spin only where it found one. Free molecules and solids were relaxed in rev-vdW-DF2 too, in cells and meshes of their own, and each method has one cutoff for them and the slab. Atoms count as bonded within 1.22 times the sum of their covalent radii plus 0.1 Å, and hollows of different stacking aren't told apart. Wavenumbers are with the slab held still, so by the reduced mass the stretch of a bond to one of its atoms is too low, by up to about half where that atom is much the lighter.", "search": "The learned potential PET-MAD relaxed 112 starts, which were made by docking it at random sites. It then tried 64 changes to the lowest. Another learned potential relaxed 144 more starts. DFT relaxed 4 of the proposed structures.", "known_errors": ["Against 9 binding energies of H, O and small molecules on Ru, Rh and Ir, derived from measurements, the mean absolute error was 0.33 eV (29% of the mean size) in rev-vdW-DF2, 0.49 (43%) in r²SCAN+rVV10, 0.33 (29%) in optB88-vdW and 0.29 (25%) in RPBE. In rev-vdW-DF2, all of them were too strong. RPBE's error is mostly that of NH₃ and two alkanes, which it binds too weakly or not at all. In rev-vdW-DF2, 7 differences between them of over 0.2 eV (0.61 on average) were 25% off, and 100% had the right sign. So rev-vdW-DF2 missed our pass mark (0.2 eV and 25%, with differences under 50% off and 85% right in sign). Trends between faces are barely tested. No measured case had a halogen, a precursor or a large ligand, or was on Mo or a compound.", "A random 75 early fragments were searched again, about three times as hard and from another seed. In rev-vdW-DF2 that found a state over 0.1 eV lower (3% of a mean formation energy) in 6 of them, by at most 0.8 eV. The larger ones among them had had about 50 to 65 starts on PET-MAD, where later ones have 112."], "first_starts_that_became_something_else_on_PET-MAD": {"2 Cl* + Si*": 4, "SiCl* + Cl*": 4}, "adsorption_energy_eV": {"reaction": "SiCl2(g) → SiCl2*", "rev-vdW-DF2": -3.03, "r²SCAN+rVV10": -3.56, "optB88-vdW": -2.96, "RPBE": -2.25, "range": "1.31 eV, 44% of their mean size (0.60 eV without RPBE)", "signs": "agree"}, "formation_energy_eV": {"reaction": "2 HCl(g) + SiH4(g) → SiCl2* + 3 H2(g)", "rev-vdW-DF2": -3.23, "r²SCAN+rVV10": -3.47, "optB88-vdW": -3.22, "RPBE": -2.33, "range": "1.14 eV, 37% of their mean size (0.25 eV without RPBE)", "signs": "agree"}, "desorption": {"about": "Whole, by detailed balance with an ideal gas, assuming that every collision sticks with no barrier, on 15 sites a nm². It may react sooner. The adsorbate's atoms vibrate harmonically on a rigid slab, with imaginary modes and those under 50 cm⁻¹ raised to that, which understates the entropy of what is loosely bound.", "°C": [200, 300, 400], "rev-vdW-DF2_zero_point_change_on_adsorbing_eV": 0.05, "free_energy_of_adsorption_at_10_Pa_eV": {"rev-vdW-DF2": [-1.7, -1.43, -1.17], "r²SCAN+rVV10": [-2.22, -1.96, -1.7], "optB88-vdW": [-1.63, -1.37, -1.11], "RPBE": [-0.92, -0.66, -0.4]}, "log10_rate_constant_per_s": {"rev-vdW-DF2": [-14.2, -8.7, -5.0], "r²SCAN+rVV10": [-19.7, -13.4, -8.9], "optB88-vdW": [-13.4, -8.2, -4.5], "RPBE": [-5.9, -1.9, 0.9], "range": [13.8, 11.5, 9.8], "range_without_RPBE": [6.3, 5.2, 4.4]}}, "in_rev-vdW-DF2": {"bonded": "Si to 2 Ir", "bonds_to_the_slab_Å": {"Si2–Ir(s)": [2.33, 2.35]}, "own_bonds_Å": {"Cl1–Si2": 2.1, "Si2–Cl3": 2.08}, "bader_charge_e": 0.57, "bader_charges_e": {"Cl1": -0.72, "Si2": 2.03, "Cl3": -0.73}, "work_function_eV": {"clean": 4.95, "with_it": 5.1}, "d_band_centre_of_the_bonded_atoms_when_clean_eV": -2.11, "largest_move_of_a_slab_atom_Å": 0.22, "wavenumbers_cm-1": "37 55 72 138 140 258 278 492 532", "poses_and_their_eV_above_it_on_the_structures_mesh": [["Si to 2 Ir", 0.0], ["Cl to 1 Si; Si to 2 Ir", 0.01]], "structure_Å": "Cl1 0.00 0.00 2.66; Si2 1.25 1.07 1.35; Cl3 2.29 2.31 2.66; Ir(s) 0.35 1.93 -0.62; Ir(s) 2.40 0.00 -0.39"}, "doubts": ["Some of these results are doubtful; see the notes after them."], "notes_on_the_results": {"doubts": ["In DFT 1 of its 4 starts didn't stay whole, and the lowest of those became SiCl* + Cl*, so this minimum may be a high and short-lived one, whose energy is no guide to how strongly the face binds it."]}, "run_times": ["a search for a fragment's poses with the learned potential PET-MAD (99 atoms): 615 s on 16 vCPUs (Intel Xeon).", "relaxations with a learned potential, and not DFT (99 atoms): 18 s on one shared H100.", "rev-vdW-DF2 relaxation of a slab, 5 runs (96 to 99 atoms): 55 to 806 s each on 16 vCPUs (AMD EPYC, Intel Xeon).", "rev-vdW-DF2 single point on a slab, with a search for lower electronic states, 4 runs (96 to 99 atoms): 24 to 482 s each on 16 vCPUs (AMD EPYC, Intel Xeon).", "r²SCAN+rVV10 single point on a slab, with a search for lower electronic states, 2 runs (96 to 99 atoms): 118 to 126 s each on 16 vCPUs (AMD EPYC).", "optB88-vdW single point on a slab, with a search for lower electronic states, 2 runs (96 to 99 atoms): 24 to 46 s each on 16 vCPUs (AMD EPYC).", "RPBE single point on a slab, with a search for lower electronic states, 2 runs (96 to 99 atoms): 22 to 25 s each on 16 vCPUs (AMD EPYC).", "rev-vdW-DF2 force constants of an adsorbate by finite differences in the DFT code (99 atoms): 1,174 s on 16 vCPUs (Intel Xeon)."]}